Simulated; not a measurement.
{"subject": "Diffusion of one Mo adatom on Ta(110) with Ru in a quarter of its top layer", "series": ["Adatoms on Ta(110) with Ru in a quarter of its top layer, in which the adatom changes", "Mo adatoms on Ta(110), with a solute in a quarter of its top layer, in which the solute changes"], "substrate": "The cell has Ru₄Ta₆₀ and one adatom, in 11.41 × 11.41 Å at 109°, and is 22.5 Å high. It was cut from the bcc crystal (a = 3.294 Å in r²SCAN+rVV10), with close-packed rows along x, and its lowest 32 atoms are held. The added element's arrangement is a chosen model, p(2×2), and wasn't compared with others, such as mixed, clustered or misfitted ones. The clean slab was relaxed in each semilocal method, also from one random shake, which found nothing lower by over 0.02 eV. No other reconstruction was tried, whatever the real face does.", "method": {"r²SCAN+rVV10": "Plane-wave PAW in the DFT code, with a cutoff of 450 eV (the middle of a smooth one), 3 × 3 k-points centred on Γ, Gaussian smearing of 0.15 eV extrapolated to zero, and a dipole correction. Spin is collinear, with a free moment. Each site and saddle is converged to 0.03 eV/Å on DFT's own forces, and each saddle's DFT curvature along its path is negative or nearly zero, unless a doubt says otherwise. Forces had an SCF tolerance of 1e-6 eV an atom, which is looser than the default. Each energy had the default, and the program's search for lower electronic states.", "PBEsol": "Converged in the same way at its own lattice constant (-0.4%), with a cutoff of 420 eV. Its points began at r²SCAN+rVV10's, and it had no search of its own for other sites or paths.", "RPBE": "Converged in the same way at its own lattice constant (+1.4%), with a cutoff of 420 eV. Its points began at r²SCAN+rVV10's, and it had no search of its own for other sites or paths.", "search": "The learned potential PET-MAD-S v1.6.0, corrected to this case's 50 r²SCAN+rVV10 points, proposed the structures. From 13 unlike places it found 3 sites and traced 6 paths between sites, and 2 exchanges with one surface atom, of which DFT followed the lowest if it came within about 0.6 eV of the hops. Every energy here is DFT's, but which sites a saddle joins, and the stability of each point in other directions, rest on that corrected potential.", "left_out": "The energies have no zero-point or thermal part, and no spin–orbit coupling. The cell is neutral, and the surface has no defects but those named."}, "known_errors": ["No measurement on a strained, capped, alloyed or partly covered metal was compared. Against 87 measured barriers on flat faces, mostly of metals, r²SCAN+rVV10's median error is 26% (0.08 eV), more often too high than too low, which misses our mark of 20%. Between cases that share an adatom or a substrate and differ by over 0.1 eV, it has the right order in 169 of 186 pairs, with a mean error of 47% of the mean difference. The measurements have errors too, and those of different laboratories sometimes differ severalfold. On the 67 that all three have, the median errors are 25% in r²SCAN+rVV10, 26% in PBEsol and 19% in RPBE.", "Against 26 measured adsorption energies of metal atoms, nearly all on metals, r²SCAN+rVV10's median error is 26% (0.53 eV; always guessing the measured median gives 15%), and it binds too strongly in 21. That misses our mark of 10%.", "A harder search from other starts, begun on another potential, was made for 24 random cases of this sort. It changed none of 31 barriers by over 0.03 eV, and 2 more had a value in only one of the searches. Rearranged structures are only met by chance, and it met one over 0.1 eV below the usual search's lowest in 1 of those cases. In one its lowest site was 1.6 eV (20%) higher.", "In 15 random cases on flat metals, two more layers with a finer k-mesh and more vacuum changed barriers by a mean of 0.01 eV (2% of their mean size) and at most 0.03 eV, and adsorption energies by a mean of 0.04 eV (1% or less of their mean size) and at most 0.14 eV. In 1 case the larger cell gave no barrier. In one more the two cells' lowest sites were unlike structures, 2.8 eV apart.", "In 11 random cases on flat metals, a wider cell changed barriers by a mean of 0.01 eV (3% of their mean size) and at most 0.07 eV, and adsorption energies by a mean of 0.04 eV (1% of their mean size) and at most 0.11 eV. In one more the two cells' lowest sites were unlike structures, 1.1 eV apart."], "meanings": "An adsorption energy is from the clean slab and the free atom, and is negative where the atom binds. A barrier for hopping is the highest saddle on the lowest route that was found from the adatom's lowest site to a copy of it, less that site's energy. A structure counts as rearranged, and not as a site, if an atom of the slab has left its place, or if the adatom lies over 2 Å below where it would touch the slab from above (by covalent radii). In an exchange the adatom takes a surface atom's place, and that atom becomes the adatom. Its barrier also counts from the lowest site.", "doubts": ["Some of these results are doubtful; see the notes after them."], "energies_eV": {"barrier for hopping, in the easiest direction": {"r²SCAN+rVV10": 1.337, "PBEsol": 1.401, "RPBE": 1.257}, "barrier for exchange with a surface atom": {"r²SCAN+rVV10": 1.182, "PBEsol": 1.162, "RPBE": 1.083}, "adsorption energy": {"r²SCAN+rVV10": -4.798, "PBEsol": -5.856, "RPBE": -4.608}}, "agreement_between_methods": ["The barrier for hopping spans 0.144 eV among these 3 methods, or 11% of their mean size.", "The adsorption energy spans 1.248 eV among these 3 methods, or 25% of their mean size.", "Of the easiest hop and exchange, exchange is lower in r²SCAN+rVV10, PBEsol and RPBE.", "They agree on the sign of each energy that more than one of them gives."], "rates_per_second": {"about": "At 25, 100, 250 and 400 °C, for crossing one copy of that saddle from the site that its barrier counts from, by transition-state theory with no tunnelling or recrossing. Every method takes r²SCAN+rVV10's prefactors, which treat the adatom alone, on a held slab, as a quantum harmonic oscillator. The prefactors haven't been checked against measurements, and an error of 0.1 eV in a barrier changes a rate 49-fold at 25 °C and 5.6-fold at 400 °C.", "hopping, in the easiest direction": {"prefactor": "6.1e12, 6.1e12, 6.0e12, 6.0e12 (from vibrations of 3.9, 4.9 and 5.4 THz at the site, and 3.3 and 5.2 THz across the saddle)", "r²SCAN+rVV10": "1.5e-10, 5.3e-6, 7.9e-1, 5.9e2", "PBEsol": "1.3e-11, 7.3e-7, 1.9e-1, 1.9e2", "RPBE": "3.5e-9, 6.4e-5, 4.7e0, 2.3e3", "fastest_over_slowest": "2.7e2, 88, 24, 12"}, "exchange with a surface atom": {"prefactor": "6.1e12, 6.1e12, 6.0e12, 6.0e12 (assumed to be that for hopping in the easiest direction, so these rates may be tenfold off or more)", "r²SCAN+rVV10": "6.4e-8, 6.6e-4, 2.5e1, 8.5e3", "PBEsol": "1.4e-7, 1.2e-3, 3.8e1, 1.2e4", "RPBE": "3.0e-6, 1.4e-2, 2.2e2, 4.7e4", "fastest_over_slowest": "47, 22, 9, 5.5"}}, "routes_in_r²SCAN+rVV10": {"barrier for hopping, in the easiest direction": "Routes of this height span the whole plane. On the corrected potential one of them has 3 moves, of 3.2, 0.5 and 2.3 Å, and advances by (-5.7, 0.0) Å.", "barrier for exchange with a surface atom": "On the corrected potential the Ru atom that is pushed out ends 3.1 Å from where the adatom was."}, "sites_and_saddles_in_r²SCAN+rVV10": {"lowest site": {"place": "a long bridge (the lattice's own site)", "nearest_neighbours_A": "1 Ru at 2.38, 1 Ta at 2.48, 2 Ta at 2.64", "height_over_the_clean_slab's_outermost_atom_A": 1.31, "most_displaced_atom_of_the_slab": "Ru, by 0.39 Å", "adatom's_Bader_charge_e": -0.38, "adatom's_Hirshfeld_moment_muB": 0.0, "change_in_the_work_function_eV": -0.25, "atoms_around_the_adatom_A": "Mo 0.00 0.00 0.00; Ru 1.09 1.54 -1.45; Ta -1.22 -1.72 -1.32; Ta 1.74 -1.54 -1.25; Ta -2.03 1.12 -1.25; Ta -0.06 -0.08 -3.35"}, "saddle of the hop": {"energy_over_the_lowest_site_eV": 1.337, "place": "a short bridge", "nearest_neighbours_A": "1 Ta at 2.40, 1 Ta at 2.44", "height_over_the_clean_slab's_outermost_atom_A": 1.87, "most_displaced_atom_of_the_slab": "Ru, by 0.11 Å", "adatom's_Bader_charge_e": -0.3, "adatom's_Hirshfeld_moment_muB": 1.39, "cell's_moment_muB": 1.43, "change_in_the_work_function_eV": -0.38, "adatom's_rough_share_of_the_motion_along_the_path": 0.92, "atoms_around_the_adatom_A": "Mo 0.00 0.00 0.00; Ta -1.44 0.07 -1.92; Ta 1.53 0.05 -1.90; Ta -0.41 -2.55 -1.79; Ru 0.43 2.73 -2.01; Ta -2.35 2.76 -1.83; Ru 2.49 -2.67 -2.04"}, "saddle of the exchange": {"energy_over_the_lowest_site_eV": 1.182, "nearest_neighbours_A": "1 Ta at 2.46, 1 Ru at 2.55, 1 Ta at 2.59, 1 Ta at 2.60, 1 Ta at 2.61", "height_over_the_clean_slab's_outermost_atom_A": 0.41, "most_displaced_atom_of_the_slab": "Ru, by 1.43 Å, with its neighbours 1 Ta at 2.44, 1 Ta at 2.50, 1 Mo at 2.55, 1 Ta at 2.55, 1 Ta at 2.56 Å", "adatom's_Bader_charge_e": -0.57, "adatom's_Hirshfeld_moment_muB": 0.0, "change_in_the_work_function_eV": 0.1, "adatom's_rough_share_of_the_motion_along_the_path": 0.42, "atoms_around_the_adatom_A": "Mo 0.00 0.00 0.00; Ta -1.41 -2.00 -0.28; Ru 1.47 2.08 -0.04; Ta -2.44 0.80 -0.36; Ta 1.57 -2.04 -0.36; Ta -0.30 -0.43 -2.56; Ta 2.56 -0.30 -2.51; Ta -1.14 2.31 -2.51; Ta 1.73 2.44 -2.51; Ta -0.13 4.05 -0.35; Ta 3.86 1.23 -0.34; Ta -3.11 -0.42 -2.67; Ta 0.64 -3.07 -2.68"}, "end of the exchange": {"nearest_neighbours_A": "1 Ru at 2.39, 1 Ta at 2.70, 1 Ta at 2.72, 2 Ta at 2.87, 2 Ta at 2.89", "height_over_the_clean_slab's_outermost_atom_A": -0.09, "most_displaced_atom_of_the_slab": "Ru, by 2.45 Å, with its neighbours 1 Mo at 2.39, 1 Ta at 2.40, 2 Ta at 2.80 Å", "place": "in the place of the atom that it pushed out", "adatom's_Bader_charge_e": -0.35, "adatom's_Hirshfeld_moment_muB": 0.0, "change_in_the_work_function_eV": -0.22, "atoms_around_the_adatom_A": "Mo 0.00 0.00 0.00; Ru -0.94 -1.32 1.76; Ta 0.95 1.34 -2.15; Ta -0.95 -1.35 -2.16; Ta -0.97 2.70 0.10; Ta 2.87 -0.01 0.10; Ta -2.88 -0.07 0.18; Ta 0.89 -2.74 0.18; Ta 1.90 -1.37 -2.12; Ta -1.92 1.33 -2.12; Ta 1.87 2.65 0.07; Ta -1.93 -2.73 0.09"}, "other site 1": {"energy_over_the_lowest_site_eV": 0.336, "place": "0.3 Å from a long bridge (the lattice's own site)", "nearest_neighbours_A": "2 Ta at 2.43, 1 Ru at 2.53, 1 Ta at 2.78", "height_over_the_clean_slab's_outermost_atom_A": 1.24, "most_displaced_atom_of_the_slab": "Ta, by 0.47 Å", "adatom's_Bader_charge_e": -0.43, "adatom's_Hirshfeld_moment_muB": 0.0, "change_in_the_work_function_eV": -0.2, "atoms_around_the_adatom_A": "Mo 0.00 0.00 0.00; Ta -1.53 -1.48 -1.17; Ta 0.89 1.94 -1.17; Ru 1.73 -1.22 -1.40; Ta -2.04 1.44 -1.23; Ta -0.26 0.18 -3.26; Ta -0.21 -4.00 -1.24; Ta 3.70 1.54 -1.24"}}, "clean_surface": {"work_function_eV": {"r²SCAN+rVV10": 4.68, "PBEsol": 4.62, "RPBE": 4.37}, "top_layer's_d_band_centre_from_the_Fermi_level_eV": {"r²SCAN+rVV10": {"Ru": -1.13, "Ta": 1.08}}}, "free_atom": {"moment_muB": {"r²SCAN+rVV10": 6.0, "PBEsol": 6.0, "RPBE": 6.0}}, "notes_on_the_results": {"doubts": ["r²SCAN+rVV10 converged on a lower saddle than the one given, which the search's last paths don't include, so it may have missed a lower route.", "r²SCAN+rVV10 converged on a lower minimum than the one given, which the search's last paths don't include, so it may have missed a lower site."]}, "run_times": ["r²SCAN+rVV10 relaxation of a bulk metal in the DFT code (1 atoms): 12 s on 8 vCPUs (AMD EPYC).", "r²SCAN+rVV10 relaxation of a clean slab (64 atoms): 1,039 s on 16 vCPUs (AMD EPYC).", "search for sites and paths on the learned potential PET-MAD-S v1.6.0 (65 atoms): 218 s on 8 vCPUs (Intel Xeon).", "r²SCAN+rVV10 single points that steer the search in the DFT code, 11 runs (65 atoms): 286 to 1,920 s each on 16 vCPUs (AMD EPYC, AMD EPYC 9755, Intel Xeon, Intel Xeon 6975P-C).", "search for sites and paths on the learned potential PET-MAD-S v1.6.0, corrected to the DFT points so far, 5 runs (65 atoms): 263 to 728 s each on 8 vCPUs (AMD EPYC).", "r²SCAN+rVV10 points that settle a minimum, and its search for lower states, in the DFT code, 4 runs (65 atoms): 1,448 to 4,279 s each on 16 vCPUs (AMD EPYC, Intel Xeon, Intel Xeon 6975P-C).", "r²SCAN+rVV10 points that settle a saddle, and its search for lower states, in the DFT code, 3 runs (65 atoms): 1,794 to 3,837 s each on 16 vCPUs (AMD EPYC, Intel Xeon).", "r²SCAN+rVV10 single point of a clean slab, with the search for lower states, in the DFT code (64 atoms): 1,387 s on 16 vCPUs (AMD EPYC).", "r²SCAN+rVV10 states of a free atom in the DFT code (1 atoms): 25 s on 8 vCPUs (AMD EPYC).", "r²SCAN+rVV10 single points for the adatom's vibrations in the DFT code, 2 runs (65 atoms): 356 to 2,918 s each on 16 vCPUs (AMD EPYC, AMD EPYC 9755).", "PBEsol relaxation of a bulk metal in the DFT code (1 atoms): 8 s on 8 vCPUs (AMD EPYC).", "PBEsol relaxation of a clean slab, 2 runs (64 atoms): 42 to 626 s each on 16 vCPUs (AMD EPYC).", "PBEsol single point of a clean slab, with the search for lower states, in the DFT code (64 atoms): 708 s on 16 vCPUs (AMD EPYC).", "PBEsol states of a free atom in the DFT code (1 atoms): 10 s on 8 vCPUs (AMD EPYC).", "PBEsol points that settle a minimum, and its search for lower states, in the DFT code (65 atoms): 1,297 s on 16 vCPUs (AMD EPYC).", "PBEsol points that settle a saddle, and its search for lower states, in the DFT code, 2 runs (65 atoms): 2,233 to 3,712 s each on 16 vCPUs (AMD EPYC 9755, Intel Xeon).", "RPBE relaxation of a bulk metal in the DFT code (1 atoms): 9 s on 8 vCPUs (AMD EPYC).", "RPBE relaxation of a clean slab, 2 runs (64 atoms): 51 to 738 s each on 16 vCPUs (AMD EPYC).", "RPBE single point of a clean slab, with the search for lower states, in the DFT code (64 atoms): 703 s on 16 vCPUs (AMD EPYC).", "RPBE states of a free atom in the DFT code (1 atoms): 9 s on 8 vCPUs (AMD EPYC).", "RPBE points that settle a minimum, and its search for lower states, in the DFT code (65 atoms): 833 s on 16 vCPUs (AMD EPYC).", "RPBE points that settle a saddle, and its search for lower states, in the DFT code, 2 runs (65 atoms): 1,774 to 2,944 s each on 16 vCPUs (AMD EPYC, Intel Xeon)."]}